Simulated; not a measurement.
{"formula": "OF2", "space_group": "Pnma", "property": "band gap", "method": {"name": "HSE06, without phonons or spin–orbit coupling, but for the values that name the coupling", "program": "dft", "known_error": "In our tests on crystals of molecules or rare-gas atoms, HSE06's gap was 2 to 4.6 eV narrower than our G₀W₀'s and 3.8 narrower than one measured band gap, though 0.3 above one edge of absorption."}, "notes": ["HSE06's band edges were sought on its k-mesh, at points where the ground state's bands lie at or near their edges, and where its own levels pointed to a narrower gap. So a place that symmetry doesn't fix is usually taken from those bands, and is only rough.", "Coordinates of k are in the reciprocal axes of the conventional cell."], "values": {"band_gap_eV": 5.54, "gap_type": "indirect", "valence_top_at": "Γ", "conduction_bottom_at": "zone-boundary point k = (0, 0, 0.5)", "least_direct_gap_eV": 5.64, "least_direct_gap_at": "near k = (0, 0, 0.43)", "band_gap_with_spin_orbit_eV": 5.54}, "structure": {"cell": {"a": 9.57, "b": 3.085, "c": 5.317}, "sites": [["O", "4c", 0.1208, 0.25, 0.0799], ["F", "4c", 0.047, 0.25, 0.3081], ["F", "4c", 0.2612, 0.25, 0.1549]], "relaxed_in": "r²SCAN+rVV10", "starting_structure": "a calculated one from the Materials Project"}, "ground_state": {"method": "r²SCAN+rVV10", "program": "dft", "energy_above_hull_meV_per_atom": 82, "band_gap_eV": 3.38, "magnetic_order": "none"}, "notes_on_the_results": {"notes": ["Spin–orbit coupling doesn't change the gap in r²SCAN on this structure, and so is taken not to change HSE06's."]}, "run_times": {"this_property": ["HSE06 single point with band energies (12 atoms, 30 k-points, bands at 6 k-points): 7 s on 16 vCPUs (AMD EPYC).", "r²SCAN single point, 2 runs (12 atoms): 5 s (60 k-points) and 8 s (240 k-points) on 4 vCPUs (AMD EPYC).", "r²SCAN single point with band energies, 3 runs (12 atoms, 60 k-points): from 6 s (bands at 9 k-points) to 13 s (bands at 95 k-points) on 4 vCPUs (AMD EPYC), summing to 25 s.", "r²SCAN+SOC single point with band energies (12 atoms, 60 k-points, with a search for the band edges over many further k-points): 6 s on 16 vCPUs (AMD EPYC).", "Together these used 6.0 vCPU-minutes.", "Of these, the runs added for a study of the band edges with spin–orbit coupling (methods run: r²SCAN, r²SCAN+SOC) used 4.1 vCPU-minutes.", "A calculation may also rest on runs that weren't added for it."]}}